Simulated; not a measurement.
{"formula": "CsLa2CuSe3S", "space_group": "Cmcm", "property": "Bader charges", "method": {"name": "r²SCAN+rVV10, with Bader's analysis of the density", "program": "our DFT code", "known_error": "In our tests on over 100 crystals, our DFT code's and VASP's mean charges of an element differed by 0.01 e in the median, and by about 0.3 e at most, in perchlorates, where our DFT code's match a calculation with all the electrons."}, "notes": ["Sites are numbered by element in the order of the structure's list, and are given only where an element's atoms differ by 0.05 e or more.", "A Bader charge is not an oxidation state: in a salt it's usually smaller, and in an alloy it also counts how the atoms share the space.", "Our own script averages the atoms' charges, and gives any maximum of the density on a bond between two like atoms of a non-metal or metalloid to those atoms.", "The remaining notes are on the crystal's structure and ground state.", "r²SCAN+rVV10 puts Cu's and Ag's filled d levels too high, so such a compound's gap is typically 0.6 to 1.1 eV too narrow, and can close."], "structure": {"cell": {"a": 4.263, "b": 14.957, "c": 14.619}, "sites": [["Cs", "4c", 0, 0.0956, 0.25], ["La", "8f", 0, 0.3647, 0.064], ["Cu", "4c", 0, 0.8346, 0.25], ["Se", "4a", 0, 0, 0], ["Se", "8f", 0, 0.2631, 0.6143], ["S", "4c", 0, 0.4121, 0.25]], "relaxed_in": "r²SCAN+rVV10", "starting_structure": "a calculated one from the Open Quantum Materials Database"}, "values": {"mean_charges_e": {"Cs": 0.78, "La": 1.84, "Cu": 0.4, "Se": -1.23, "S": -1.18}, "charges_of_unlike_sites_e": {"Se1": -1.32, "Se2": -1.18}, "mean_basin_volumes_Å3": {"Cs": 35.8, "La": 22.0, "Cu": 15.1, "Se": 36.3, "S": 29.3}}, "ground_state": {"method": "r²SCAN+rVV10", "program": "our DFT code", "energy_above_hull_meV_per_atom": 11, "magnetic_order": "none"}, "run_times": {"this_property": ["Our DFT code, r²SCAN+rVV10 single point with Bader charges (16 atoms, 80 k-points): 93 s on 4 vCPUs (Intel Xeon)."]}}